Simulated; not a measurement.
{"material": "R-3c LaAlO₃(01-12) on Fm-3m Ir(100)", "what": "A dielectric film's permittivity, and the inverse capacitance of its ideal interface, calculated in r²SCAN+rVV10", "check_against_measurements": "The interface capacitance from this method failed its check against measurements, so it is only an ideal, abrupt interface's and shouldn't be taken for a real device's. On six measured capacitors it did worse than guessing, being about 60 m²/F too low for two of amorphous Al₂O₃, for which sapphire stood in, and from 7 too low to 9 too high for the others. The permittivities were far better than guessing, but also missed the bars that were set beforehand: the static one through a few crystals with soft modes, and the electronic one narrowly.", "cell": {"method": "Both lattices are from r²SCAN+rVV10 in VASP, and the electrode is strained to fit the film. This is the pair's smallest fit, whose faces needn't be those that would grow. The learned potential PET-MAD, with D3's dispersion, relaxed 32 placings and chose the endings and how the two lie. r²SCAN+rVV10 in our DFT code then relaxed the stack to 0.01 eV/Å, within any symmetry that it nearly had, and with the electrode's last 3 Å held where that potential left it. The DFT runs have no spin. It wasn't searched for unstable modes, and nothing tests whether the two would react.", "film": {"bulk_lattice_lengths_A": [5.35, 5.35, 13.066], "atoms": 60, "thickness_between_outer_atoms_A": 23.1, "plane_at_the_interface_before_relaxing": "1 La and 1 O"}, "electrode": {"bulk_lattice_lengths_A": [3.833, 3.833, 3.833], "atoms": 20, "thickness_between_outer_atoms_A": 7.8, "plane_at_the_interface_before_relaxing": "4 Ir", "strain_in_the_plane": "−1.3% and −1.5%"}, "shortest_distance_across": "2.16 Å, from the electrode's Ir to the film's O"}, "definitions": "The permittivity is along the film's normal. For a film of thickness t, 1/C per area is t/(ε ε₀) plus this one interface's inverse capacitance, and a capacitor's other interface adds its own. t counts from where the film would begin if all its atoms had the density of its middle, and each Å by which that plane is moved into the film adds 11.29/ε m²/F. A negative value only means that the film acts thinner than t. The added oxide thickness is the same quantity in Å of SiO₂. The electrode's imperfect screening is included. A small part of that, the Fermi level's rise within its bands, was worked out from its levels outside the program. Here t counts from 1.99 Å above the electrode's highest atom. Our DFT code's own output counts t from the input's dielectric_boundary, midway between the two sides, and lacks that small part, so it prints another value.", "with_relaxed_ions": {"method": "r²SCAN+rVV10, on 5×5 k-points with 0.15 eV of Gaussian smearing. A charged sheet over the film draws in 3×10¹² electrons per cm², and the values come from a straight line through the potential's change in the film. The ions relax in its field, at 0 K, with the film free along its normal and in shear but clamped in its plane. Constant forces cancel those that the first relaxation left.", "program": "Our DFT code (PAW, 500 eV)", "known_error": "The permittivity was a median of 4% from measurements at room temperature, on 39 crystals, but four of the five measured above 30 came out 18 to 110% too high. The inverse capacitance failed its check, and in trials on about 40 stacks a thicker film, a tighter relaxation or an electrode's finer k-mesh moved it by up to 0.8 m²/F, but for one that then fell into another structure.", "warnings": ["Some of these results are doubtful; see the notes after them."], "errors_from_the_lines_bend_and_any_leak_alone": {"permittivity": 0.3, "inverse_capacitance_m2_per_F": 0.06}, "static_permittivity": 26.1, "inverse_interface_capacitance_m2_per_F": 1.0, "added_oxide_thickness_A": 0.3, "notes_on_the_results": {"warnings": ["The gate stack's results may be inaccurate because the permittivity varies by 1.2% near the middle of the film. Use a thicker film of one material."]}}, "with_frozen_ions": {"method": "r²SCAN+rVV10, on 5×5 k-points with 0.15 eV of Gaussian smearing. A charged sheet over the film draws in 3×10¹² electrons per cm², and the values come from a straight line through the potential's change in the film. The ions are frozen.", "program": "Our DFT code (PAW, 500 eV)", "known_error": "The permittivity was 5% too high on average, against 36 measured crystals. This inverse capacitance wasn't compared with measurements. A k-mesh twice as fine moved it by up to 0.3 m²/F on ten electrodes. VASP repeated it within 0.5 on five of the six stacks that had a value in both codes.", "errors_from_the_lines_bend_and_any_leak_alone": {"permittivity": 0.02, "inverse_capacitance_m2_per_F": 0.1}, "electronic_permittivity": 4.44, "inverse_interface_capacitance_m2_per_F": 2.6, "added_oxide_thickness_A": 0.9}, "bulk_crystal": {"method": "The dielectric response of the film's bulk crystal in r²SCAN+rVV10, along the film's normal, at 0 K and in a fixed cell", "program": "our DFT code", "known_error": "Against measurements, the electronic value was 5% too high on average (41 crystals). The static one was a median of 5% off (43), but up to 60% too high where a mode is soft, and over three times too high in rutile.", "pressure_at_this_lattice_GPa": 0.5, "static_permittivity": 25.7, "electronic_permittivity": 4.44}, "structure": {"about": "As relaxed above. The first 60 atoms are the film's.", "cell_in_the_plane_A": [[5.339, 0.0], [0.0, 5.35]], "symbols": "La O O O Al Al O O La La O O O O Al Al O O La La O O O O Al Al O O La La O O O O Al Al O O La La O O O O Al Al O O La La O O O O Al Al O O La O Ir Ir Ir Ir Ir Ir Ir Ir Ir Ir Ir Ir Ir Ir Ir Ir Ir Ir Ir Ir", "positions_A": "2.64 5.16 38.21; 2.63 3.03 38.49; 3.96 1.22 36.73; 1.31 1.23 36.72; 2.64 2.61 36.71; 5.31 0.02 36.37; 1.30 4.06 36.43; 3.99 4.06 36.44; 5.30 2.69 34.76; 2.63 -0.01 34.63; 5.30 0.20 34.60; 2.65 2.49 34.73; 1.27 3.96 32.92; 3.95 4.03 32.91; 5.31 0.00 32.75; 2.64 2.66 32.79; 4.00 1.36 32.64; 1.35 1.30 32.65; 2.64 0.00 30.88; 5.31 2.67 30.90; 2.64 2.85 30.89; 5.32 5.17 30.89; 3.93 1.28 29.12; 1.26 1.39 29.11; 2.65 2.68 29.00; 5.32 -0.01 28.99; 1.37 4.07 28.87; 4.04 3.95 28.89; 5.32 2.67 27.11; 2.65 0.00 27.10; 5.31 0.15 27.10; 2.66 2.52 27.11; 1.25 3.93 25.32; 3.92 4.08 25.31; 5.33 0.00 25.21; 2.66 2.67 25.22; 4.07 1.41 25.11; 1.40 1.26 25.12; 2.66 0.00 23.30; 5.33 2.67 23.33; 2.65 2.80 23.33; 5.34 5.22 23.32; 3.94 1.27 21.51; 1.25 1.41 21.51; 2.67 2.68 21.45; 5.34 5.34 21.42; 1.40 4.09 21.34; 4.07 3.94 21.36; 5.34 2.67 19.59; 2.67 5.34 19.44; 5.33 0.08 19.51; 2.67 2.58 19.59; 1.32 3.96 17.69; 4.00 3.97 17.68; 5.34 0.01 17.59; 2.67 2.65 17.80; 4.02 1.38 17.60; 1.33 1.37 17.61; 5.34 2.69 16.03; 5.34 5.29 15.44; 4.01 2.60 6.00; 0.00 1.26 7.85; 4.01 2.60 9.83; 0.00 1.24 11.78; 3.98 2.60 13.53; 1.34 2.60 6.00; 2.67 1.26 7.85; 1.33 2.60 9.83; 2.67 1.22 11.77; 1.36 2.60 13.53; 4.01 5.27 6.00; 0.00 3.94 7.85; 4.00 5.27 9.80; 0.00 3.96 11.78; 3.97 5.28 13.77; 1.34 5.27 6.00; 2.67 3.94 7.85; 1.34 5.27 9.80; 2.67 3.99 11.77; 1.37 5.28 13.77"}, "run_times": ["structure search with the learned potential PET-MAD and D3 (80 atoms): 126 s on 16 vCPUs (Intel Xeon).", "r²SCAN+rVV10 relaxation of the stack in our DFT code (80 atoms): 1,033 s on 16 vCPUs (Intel Xeon).", "r²SCAN+rVV10 gating of the stack with frozen ions in our DFT code (80 atoms): 495 s on 16 vCPUs (AMD EPYC).", "r²SCAN+rVV10 gating of the stack with relaxed ions in our DFT code (80 atoms): 2,461 s on 32 vCPUs (AMD EPYC).", "r²SCAN+rVV10 dielectric response of the bulk crystal in our DFT code (10 atoms): 48 s on 16 vCPUs (AMD EPYC)."]}